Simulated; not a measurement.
{"formula": "HfGeS4", "space_group": "Cmc2_1", "property": "piezoelectric response", "method": {"name": "r²SCAN+rVV10, from the Berry phases and stresses of strained cells, the Born charges and the vibrations at Γ, at 0 K, with the response to a field in r²SCAN", "program": "dft", "known_error": "In our tests of r²SCAN on three crystals like wurtzite, d₃₃ was 2 to 20% from the measured one, and a soft crystal's coefficients, or those whose electrons' and atoms' parts largely cancel, can be much further off."}, "notes": ["The coefficients are the independent ones of one domain, in Voigt's notation, with x along a and y in the plane of a and b. e is for a held strain, and d for a free crystal. Both change sign in the inverted crystal.", "The values leave out spin–orbit coupling."], "caution": "The crystal's structure or ground state is in some doubt; see the notes after the results.", "values": {"largest_longitudinal_e_C_per_m2": 0.06, "largest_longitudinal_d_pC_per_N": 2.0, "largest_shear_d_pC_per_N": 4.0, "size_of_hydrostatic_d_pC_per_N": 0.4, "largest_longitudinal_g_mV_m_per_N": 31.4, "largest_thickness_coupling_k2_percent": 0.2, "largest_shear_thickness_coupling_k2_percent": 0.5, "largest_clamped_film_e31f_C_per_m2": 0.13, "largest_harvesting_figure_GPa": 0.17, "e_C_per_m2": {"e15": 0.13, "e24": 0.06, "e31": -0.11, "e32": 0.03, "e33": 0.01}, "d_pC_per_N": {"d15": 4.0, "d24": 3.8, "d31": -0.9, "d32": 1.3, "d33": 0.0}, "elastic_constants_GPa": {"C11": 142, "C12": 16.1, "C13": 16.3, "C22": 31.8, "C23": 17.5, "C33": 77.3, "C44": 16.1, "C55": 32.8, "C66": 17.6}}, "structure": {"cell": {"a": 3.568, "b": 14.445, "c": 10.061}, "sites": [["Hf", "4a", 0, 0.1504, 0], ["Ge", "4a", 0, 0.2812, 0.2068], ["S", "4a", 0, 0.1166, 0.7383], ["S", "4a", 0, 0.2305, 0.4258], ["S", "4a", 0, 0.4076, 0.668], ["S", "4a", 0, 0.4793, 0.4879]], "relaxed_in": "r²SCAN+rVV10", "starting_structure": "a calculated one from the Open Quantum Materials Database"}, "ground_state": {"method": "r²SCAN+rVV10", "program": "dft", "energy_above_hull_meV_per_atom": 84, "magnetic_order": "none"}, "notes_on_the_results": {"notes": ["The longitudinal e is largest in size along (x, y, z) = (0.80, 0.00, 0.59), at +0.06 C/m². Of that, −0.14 comes from the electrons with the atoms held, and +0.20 from the atoms' shifts, to which the vibration at 214 cm⁻¹ (74% S and 24% Hf, by kinetic energy) gives +0.18.", "A plate's most nearly longitudinal thickness vibration has a coupling k² of up to 0.2%, with the plate's normal along (x, y, z) = (0.00, 0.92, 0.40). Along it, the static permittivity with the cell held is 6.5, and the stiffness against stretching is 38 GPa. A shear thickness vibration's k² is up to 0.5%, with the normal along b. Its motion is along (x, y, z) = (0.00, 0.00, 1.00), with an e of 0.06 C/m² in size and a stiffness at zero field of 16.1 GPa. The static permittivity along that normal is 5.7.", "In a film that its substrate holds in the plane, the transverse coefficient e₃₁,f, which is the charge on its faces for a stretch in the plane, is up to 0.13 C/m² in size, with the film's normal along (x, y, z) = (0.64, 0.00, 0.77). With that normal, e₃₁,f is −0.13 C/m² for a stretch along (x, y, z) = (0.77, 0.00, −0.64), against +0.01 for one across that. Of the −0.13, −0.07 comes from the electrons with the atoms held, and −0.06 from the atoms' shifts, to which the vibration at 214 cm⁻¹ (74% S and 24% Hf, by kinetic energy) gives −0.20. The harvesting figure e₃₁,f²/ε is up to 0.17 GPa, with the normal along (x, y, z) = (0.58, 0.00, 0.82), where the film's relative permittivity is 11.6.", "In size, the largest longitudinal d is 2.0 pC/N, along (x, y, z) = (0.00, 0.82, 0.58). The largest voltage coefficient g of a plate with electrodes on its faces, which is d over the free crystal's permittivity, both along its normal, is 31.4 mV m/N, along (x, y, z) = (0.00, 0.87, 0.50). The largest shear coefficient of any cut is 4.0 pC/N in size, with the field along a, and the shear in a plane that contains the field. The hydrostatic coefficient, which is the polarisation that an equal pressure on all sides gives, is 0.4 pC/N in size. For a field along the polar axis, in whichever sense gives the larger result, the least of the three principal strain coefficients is −0.9 pC/N.", "The remaining notes are on the crystal's structure and ground state.", "At its size, the gap in r²SCAN+rVV10 is typically 20 to 40% too narrow, by our tests, and can be under half the real one."]}, "run_times": {"this_property": ["r²SCAN+rVV10 finite-difference Γ-point phonons with their ground state (12 atoms, 120 k-points): 2.9 min on 16 vCPUs (Intel Xeon).", "r²SCAN DFPT permittivity and Born charges with their ground state (12 atoms, 120 k-points, further k-points of its own for the field's response): 41 s on 16 vCPUs (AMD EPYC).", "r²SCAN+rVV10 single point with Berry-phase polarisation, 7 runs (12 atoms, 324 k-points): 17 to 36 s each on 16 vCPUs (Intel Xeon), summing to 3.2 min.", "Together these used 1.8 vCPU-hours."]}}